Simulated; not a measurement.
{"formula": "Cs3RbMg2Cl8", "space_group": "P-3m1", "property": "band gap", "method": {"name": "HSE06, without phonons or spin–orbit coupling, but for the values that name the coupling", "program": "dft"}, "values": {"band_gap_eV": 6.3, "gap_type": "direct", "valence_top_at": "Γ", "conduction_bottom_at": "Γ", "least_direct_gap_eV": 6.3, "band_gap_with_spin_orbit_eV": 6.26}, "structure": {"cell": {"a": 7.562, "c": 9.811}, "sites": [["Cs", "1a", 0, 0, 0], ["Cs", "2d", "1/3", "2/3", 0.378], ["Rb", "1b", 0, 0, 0.5], ["Mg", "2d", "1/3", "2/3", 0.8123], ["Cl", "2d", "1/3", "2/3", 0.0448], ["Cl", "6i", 0.1732, 0.8268, 0.7084]], "relaxed_in": "r²SCAN+rVV10", "starting_structure": "a calculated one from the Alexandria database"}, "ground_state": {"method": "r²SCAN+rVV10", "program": "dft", "energy_above_hull_meV_per_atom": 77, "band_gap_eV": 5.56, "magnetic_order": "none"}, "notes_on_the_results": {"notes": ["The gap with spin–orbit coupling is HSE06's, less the 0.04 eV that the coupling takes from the gap in r²SCAN on this structure."], "on_the_method": {"known_error": "In our tests on 19 halides to which it gave over 6 eV, HSE06 was 2 eV narrower than the measured gap on average."}}, "run_times": {"this_property": ["HSE06 single point with band energies (14 atoms, 18 k-points, bands at 2 k-points): 20 s on 16 vCPUs (Intel Xeon).", "r²SCAN single point, 2 runs (14 atoms): 11 s (18 k-points) and 19 s (100 k-points) on 4 vCPUs (Intel Xeon).", "r²SCAN single point with band energies, 2 runs (14 atoms, 18 k-points): 11 s (bands at 6 k-points) and 21 s (bands at 24 k-points) on 4 vCPUs (Intel Xeon).", "r²SCAN+SOC single point with band energies (14 atoms, 18 k-points, with a search for the band edges over many further k-points): 12 s on 16 vCPUs (Intel Xeon).", "Together these used 13 vCPU-minutes.", "Of these, the runs added for a study of the band edges with spin–orbit coupling (methods run: r²SCAN, r²SCAN+SOC) used 7.3 vCPU-minutes.", "A calculation may also rest on runs that weren't added for it."]}}